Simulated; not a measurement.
{"formula": "Cd3MnI8", "space_group": "R-3m", "property": "magnetocrystalline anisotropy and orbital moments", "method": {"name": "r²SCAN with spin–orbit coupling, in the projected form, by second variation", "program": "dft", "known_error": "On insulators with first-row d³ or high-spin d⁵ ions in our tests, it missed the measured anisotropy by up to 0.35 meV per magnetic atom. On eight of those in the DFT code, second variation missed by up to 0.13 meV, which was half of that crystal's measured value, and gave the wrong sign for one with a tiny anisotropy. r²SCAN has no unique form for spins that can tilt. On 60 random magnets with small cells, in the DFT code but with older PAW data and coarser k-meshes, the spin–orbit part in its multicollinear form, which we trust less, differed from the projected form's by a median of 21%, and had the other sign for 6. In the projected form, second variation came within 10% of self-consistent runs for 56 of the 58 of those that had both."}, "notes": ["Spin–orbit coupling is added to the collinear state by second variation. In r²SCAN the spin moments within atomic spheres are Mn ±4.58 μB. This calculation leaves out the U, so its moments and gap differ from the ground state's. Without spin–orbit coupling, and on a rough k-mesh, the gap is about 2.1 eV.", "The anisotropy is for 0 K, and includes the dipolar energy. We haven't tested the orbital moments against measurements.", "The remaining notes are on the crystal's structure and ground state.", "In our tests on five chlorides and bromides, the gap in r²SCAN with a U was up to 1.5 eV too narrow.", "With spin–orbit coupling a gap in r²SCAN+U+rVV10 is usually too narrow, so it needn't be nearer the real one than the gap without.", "r²SCAN+U+rVV10 can choose the wrong magnetic order, or give one to a crystal that really has none."], "caution": "The crystal's structure or ground state is in some doubt; see the notes after the results.", "values": {"anisotropy_constant_MJ_per_m3": 0.0002, "anisotropy_energy_meV_per_magnetic_atom": 0.0006, "easy_axis": "[−1 1 −0.10]", "hard_axis": "[−0.21 0.21 1]", "direction_is_clear_of_the_known_error": false, "orbital_moments_μB": {"spins along [−1 1 −0.10]": {"Mn": 0.026}, "spins along [110]": {"Mn": 0.026}}}, "structure": {"cell": {"a": 8.446, "c": 20.702}, "sites": [["Cd", "9d", 0.5, 0, 0.5], ["Mn", "3b", 0, 0, 0.5], ["I", "6c", 0, 0, 0.2497], ["I", "18h", 0.1634, 0.8366, 0.5822]], "relaxed_in": "r²SCAN+U+rVV10 (U = 1.7 eV on Mn)", "starting_structure": "a calculated one from the Alexandria database"}, "ground_state": {"method": "r²SCAN+U+rVV10", "program": "dft", "energy_above_hull_meV_per_atom": 3, "magnetic_order": "antiferromagnetic"}, "notes_on_the_results": {"notes": ["In the calculated order, spins are opposed in 2/3 of the Mn–Mn pairs at 8.45 Å and in none at 11.95 Å. The real crystal's pattern can be another.", "The easiest direction comes out as [−1 1 −0.10]. Spins along [110] cost 0.0006 meV per magnetic atom more, and along [−0.21 0.21 1], the hardest, 0.0171. The barrier between the first two is K = 0.0002 MJ/m³, to within about 0.0002 from the k-points and their smearing. K is too near its error, so which direction is easier isn't settled.", "In meV per magnetic atom, the energy along [110] less that along [−1 1 −0.10] is made of +0.0088 from spin–orbit coupling in second variation and −0.0083 from the dipolar fields between the atoms (without a sample's shape). Half the change in each element's spin–orbit energy is Cd +0.0005, Mn −0.0001, I +0.0087. That splits what two elements cause together equally between them, and would add up to the first part if second order were exact.", "Orbital moments are means over a site's atoms, projected on orthogonalised (Löwdin) atomic orbitals, in second variation, and positive where parallel to the atom's spin.", "The dipolar part is summed over the spin density of the run without spin–orbit coupling. It leaves out each atom's field on itself, taking an atom to be all the points that lie nearest to it.", "In its projected form, r²SCAN sees the spin density only along the direction that is being tested, so a tilt of the spins away from that direction has no exchange field.", "The finest k-mesh has 96 points, with a smearing of 0.05 eV. The directions are compared by their free energies at that smearing. The PAW data and the cutoff, of 528 eV, are the defaults of the DFT code.", "The remaining notes are on the crystal's structure and ground state.", "The crystal's relaxation began in space group C2/m with 12 atoms in the primitive cell, and ended within 0.03 Å of the higher symmetry of space group R-3m.", "The spins lie 8.4 Å or more apart and hardly couple, so they would be paramagnetic at all but the lowest temperatures.", "The ground state's band edges weren't searched for again with spin–orbit coupling, so its gap with that may be too wide."]}, "run_times": {"this_property": ["r²SCAN single point (24 atoms, 12 k-points, spin-polarised): 17 s on 16 vCPUs (Intel Xeon).", "NumPy and SciPy, dipolar sum over the spin density: 13 s on 16 vCPUs (Intel Xeon).", "r²SCAN single point with force-theorem magnetic anisotropy, continued from the converged state, 2 runs (24 atoms, 12 k-points, spin-polarised): 81 s and 4.0 min (96-point k-mesh for the non-self-consistent bands) on 16 vCPUs (Intel Xeon).", "Together these used 93 vCPU-minutes."]}}